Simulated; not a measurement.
{"formula": "SiOF2", "space_group": "Pnna", "property": "electronic permittivity and Born charges", "method": {"name": "HSE06 perturbation theory, with the ions held, on the structure from r²SCAN+rVV10", "program": "dft", "known_error": "In our tests of HSE06 on 19 crystals without moments, the electronic permittivity was typically 2% from the measured one, and at worst 35% too low."}, "notes": ["The indices and the reflectance, at normal incidence, hold well below the gap and above the vibrations, and the polarisability is by Clausius and Mossotti's relation. A single permittivity is a mean over directions, and the single index and the reflectance follow from the mean electronic permittivity. The principal indices are listed lowest first, and the birefringence is their spread.", "Tensors have x along a and y in the plane of a and b, and a Born tensor is that of the atom at its site's listed position, with a row for each direction of the field.", "The structure's stability wasn't tested in HSE06.", "The remaining notes are on the crystal's structure and ground state.", "The gap of a halide in r²SCAN+rVV10 is typically 25 to 35% too narrow, by our tests."], "values": {"electronic_permittivity": 1.74, "refractive_index": 1.32, "principal_refractive_indices": [1.304, 1.313, 1.344], "birefringence": 0.04, "reflectance_below_the_gap": 0.019, "electronic_polarisability_Å3_per_formula_unit": 3.05, "electronic_permittivity_tensor": [[1.7, 0, 0], [0, 1.81, 0], [0, 0, 1.72]], "born_charges_e": [{"site": "Si", "mean": 2.91, "tensor": [[2.52, 0.04, 0], [-0.36, 3.38, 0], [0, 0, 2.84]]}, {"site": "O", "mean": -1.41, "tensor": [[-0.95, 0, 0], [0, -2.01, -0.71], [0, -0.54, -1.26]]}, {"site": "F", "mean": -0.75, "tensor": [[-0.79, 0.13, 0.24], [0.09, -0.68, -0.08], [0.23, -0.1, -0.79]]}]}, "structure": {"cell": {"a": 4.6, "b": 4.613, "c": 12.118}, "sites": [["Si", "4c", 0.25, 0, 0.1745], ["O", "4d", 0.1063, 0.25, 0.25], ["F", "8e", 0.0107, 0.6431, 0.3994]], "relaxed_in": "r²SCAN+rVV10", "starting_structure": "a calculated one from the Alexandria database"}, "ground_state": {"method": "r²SCAN+rVV10", "program": "dft", "energy_above_hull_meV_per_atom": 63, "magnetic_order": "none"}, "notes_on_the_results": {"notes": ["The remaining notes are on the crystal's structure and ground state.", "The crystal lies 63 meV per atom above another structure of this formula, one from our own calculations in space group P2_12_12_1."]}, "run_times": {"this_property": ["HSE06 single point (16 atoms, 12 k-points): 7 s on 16 vCPUs (AMD EPYC).", "HSE06 DFPT permittivity and Born charges with their ground state (16 atoms, 12 k-points, further k-points of its own for the field's response): 32 s on 16 vCPUs (AMD EPYC).", "Together these used 10 vCPU-minutes."]}}